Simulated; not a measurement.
{"film": "amorphous Ga–Zn oxide (Ga:Zn = 1:2)", "defect": "an oxygen vacancy", "method": "Plane-wave PAW DFT in VASP 6.6.1, with the potentials In_d, Ga_d_GW, Zn, O and H, at 450 eV, in a periodic amorphous cell of about 72 metal atoms, made self-consistent at the one k-point (¼, ¼, ¼). Each run begins with a rough one in PBEsol, which in a charged cell gives a BRMIX warning, as it starts from neutral atoms. Every run is a single point at a structure that r²SCAN relaxed in our DFT code, in a cell that a learned potential had quenched. A defect's structure is a minimum from a search about one site. It needn't be the lowest there, nor its charge the stable one. The cell has one defect for about 100 O, and a uniform background cancels any charge. Its O are matched to the perfect film's by the least movement, which also names any vacant site, and a distance from the defect is from the nearest of that site and its H. r²SCAN and LAK are meta-GGAs, and HSE06 is a screened hybrid. A shift is a core electron's binding energy, as XPS sees it, less its element's mean in the perfect cell. An initial-state shift has no hole, and is that of the depth of r²SCAN's 1s level, for the metals too. A shift with the hole comes from the cost in total energy of taking an electron from one atom's O 1s, In 3d, Ga 2p or Zn 2p shell and out of the cell, while the valence electrons relax, without spin, and the atoms and the other core electrons are held. That cost less the 1s level's depth is set against its mean over eight O, or two atoms of that metal, drawn at random from the perfect cell, and the difference is added to the initial-state shift. A defect's cell is aligned with the perfect one on the levels of the half of the atoms that lie furthest from the defect. The atoms described are any hydroxyl's O, the nearest metal to any H on metal and, where electrons are trapped, the nearby metal or pair of metals whose spheres gain most s electrons in r²SCAN. Beside an H, those must also match the metals that hold the electrons in our DFT code. If that leaves no O or no metal, the most changed one is added, which is that within 4 Å whose 1s level the defect moves most, up or down. In, Ga and Zn count as bonded to O within 2.65, 2.35 and 2.5 Å, and to H within 2.45, 2.2 and 2.25, and H to O within 1.3.", "film's_making": "The film is modelled by 7 cubic, periodic and stoichiometric cells of 156 atoms, with no surface and no hydrogen of their own. A learned potential cooled each from a melt, at 30 K/ps from 1,900 to 700 K, at no pressure. Most compositions were cooled more slowly, but those like this one then tend to crystallise. 1 more of this film's cells was dropped for beginning to crystallise. r²SCAN relaxed the cells to zero pressure, though a cube keeps a shear stress of about 1 GPa, and aged them: it put a vacancy (neutral, and +2) or a proton at each O, or a hydride beside each metal atom, relaxed, undid that and relaxed again, and kept any form that was over 0.04 eV lower with no O–O or metal–metal bond. A wider search can still find lower ones. A sputtered or ALD film isn't made so, and its structure may differ.", "known_errors": "An initial-state shift can have the wrong sign beside a defect: in our first 450 or so defects, r²SCAN's hole added 0.4 to 1.0 eV at a hydroxyl, and took 0.3 to 1.0 eV from a metal with trapped electrons, 0.2 ± 0.1 from a hydride's metal and 0.1 ± 0.2 from an O beside a vacancy. Beside a charged defect that was alone, with no free carriers, the shifts would be roughly 0.2 eV higher for each positive charge and lower for each negative one, which can be 100% of them, and that isn't added. The few drawn atoms leave the zero of the shifts with a hole unsure by about 0.04 eV, or 8% of a shift of 0.5 eV. In five defects' cells, a cutoff of 600 eV or four k-points moved r²SCAN's shifts by at most 0.01 eV, or 2% of their mean size. Between gases, such shifts were within about 5% of those of PySCF with all electrons, though each metal had only two or three gases. No larger cell was tried, and no second code has repeated a film.", "lab_check": "Against hydroxyls' measured O 1s shifts in eight crystalline hydroxides and oxyhydroxides, r²SCAN's were 14% (0.16 eV) off on average, mostly too small, which passes our bar of 25%. LAK's and HSE06's were 12% off. In amorphous InGaZnO₄, ZnGa₂O₄ and ZnAl₂O₄, seven separations of O 1s from a metal's line, less the same in that metal's own oxide, were 92% (0.23 eV) off in r²SCAN, which misses that bar, though the sources themselves scatter by 0.1 to 0.3 eV. The shifts of metal–metal bonds in GaSe and InSe had the right sign and were 33% too small, but are too few for a test. No shift at a vacancy or a hydride was checked.", "series": "XPS shifts: oxygen vacancies in amorphous Ga–Zn oxide (Ga:Zn = 1:2)", "cell": {"name": "cell 7, site 137", "atoms_with_no_defect": "Ga24 Zn48 O84", "side_Å": 12.62, "film's_density_g/cm³": 5.14}, "charge": "+2", "metals_about_the_vacant_site_in_the_perfect_film": "Zn3", "atoms_within_4_Å_of_the_defect_or_described_below,_by_their_numbers_in_this_cell,_xyz_in_Å": "the vacant site: 0.00 0.00 0.00; O 103: -1.37 1.42 -0.41; Zn 66: -0.84 0.47 -1.92; Zn 61: -0.49 2.39 1.06; Zn 30: 1.53 -2.19 0.57; O 151: 1.26 -1.31 2.19; O 81: 1.52 1.85 1.62; O 91: 2.80 0.57 -0.64; O 148: 0.13 -2.81 -0.82; Ga 6: 1.44 0.41 2.81; Zn 33: -1.61 -2.42 -1.54; Ga 3: -3.06 1.19 0.40; O 86: -1.98 -1.65 2.10; Zn 46: 2.10 0.69 -2.50; O 77: -2.17 -0.80 -2.44; O 96: -2.23 1.54 2.08; O 129: 0.39 0.37 -3.42; Zn 51: -1.77 -0.09 3.16; Ga 23: 2.97 2.15 0.35; Zn 63: -0.35 -2.54 2.65; O 136: -0.08 0.69 3.69; O 97: 2.97 -2.36 -0.68; O 123: -3.88 -0.43 0.13; Zn 67: 1.74 -2.94 -1.98", "about_this_form": ["The film doesn't go back once this defect is undone, so its changes include a lasting rearrangement."], "atoms": [{"line": "O 1s of atom 81", "is": "the most changed O within 4 Å", "neighbours_(and_how_many_O_each_metal_has)": "Ga at 1.87 Å (4 O), Ga at 1.95 Å (4 O), Zn at 2.07 Å (4 O), Zn at 2.16 Å (4 O)", "from_the_defect_Å": 2.89, "in_the_perfect_film": "Ga at 1.80 Å (4 O), Ga at 1.83 Å (4 O), Zn at 1.96 Å (4 O)", "moved_from_there_Å": 0.68, "initial-state_shift_in_r²SCAN_eV": 0.69, "of_which_the_change_from_the_perfect_film_eV": 0.71, "shift_with_the_hole_eV": {"r²SCAN": 0.68, "LAK": 0.69, "HSE06": 0.72}}, {"line": "Zn 2p of atom 66", "is": "the most changed metal within 4 Å", "neighbours": "O at 1.86, 1.91 and 1.94 Å; nearest metal Zn at 2.76 Å", "from_the_defect_Å": 2.15, "in_the_perfect_film": "O at 1.92, 1.96, 2.01 and 2.01 Å; nearest metal Zn at 2.91 Å", "moved_from_there_Å": 0.27, "initial-state_shift_in_r²SCAN_eV": 0.93, "of_which_the_change_from_the_perfect_film_eV": 1.36, "shift_with_the_hole_eV": {"r²SCAN": 0.66, "LAK": 0.64, "HSE06": 0.71}}], "other_atoms_within_4_Å": {"columns": "the atom (and its neighbours), its distance from the defect in Å, its initial-state shift in r²SCAN, and the change in that from the perfect film, in eV", "rows": ["O 103 (GaZn2, was Ga2Zn2) 2.01 0.12 0.17", "Zn 61 (4 O) 2.66 0.62 0.03", "Zn 30 (4 O) 2.73 0.35 0.10", "O 151 (GaZn3, was Ga2Zn2) 2.85 0.10 -0.26", "O 91 (Ga2Zn) 2.92 0.05 -0.02", "O 148 (Zn4) 2.93 0.40 -0.04", "Ga 6 (4 O) 3.18 -0.34 -0.14", "Zn 33 (4 O, was 3 O) 3.29 0.23 -0.20", "Ga 3 (4 O) 3.31 -0.10 -0.23", "O 86 (GaZn2) 3.33 -0.18 0.13", "Zn 46 (4 O) 3.33 0.08 0.20", "O 77 (GaZn2) 3.36 -0.27 0.28", "O 96 (GaZn3) 3.41 0.17 -0.13", "O 129 (Zn4) 3.46 0.29 0.65", "Zn 51 (4 O) 3.62 -0.05 0.51", "Ga 23 (4 O) 3.68 0.39 0.40", "Zn 63 (4 O, was 3 O) 3.69 0.08 -0.51", "O 136 (GaZn2) 3.75 -0.59 -0.51", "O 97 (GaZn2) 3.85 0.25 0.47", "O 123 (Ga2Zn) 3.91 -0.05 -0.03", "Zn 67 (3 O, was 4 O) 3.94 1.13 1.00"]}, "initial-state_shifts_in_r²SCAN_of_the_cell's_83_O": {"mean_change_from_the_perfect_film_of_the_12_within_4_Å_eV": 0.12, "greatest_eV": {"here": 1.01, "at_the_same_sites_in_the_perfect_film": 1.23}, "number_over_+0.8_eV": {"here": 1, "at_the_same_sites_in_the_perfect_film": 1}}, "rough_addition_to_the_shifts_beside_the_defect_if_it_were_alone,_with_no_background_or_free_carriers,_as_a_point_charge_in_the_film's_calculated_static_permittivity_eV": 0.5, "mean_seconds_for_one_hole_on_16_vCPUs,_with_the_last_two_starting_from_r²SCAN's_orbitals": {"the start in PBEsol": 199, "r²SCAN": 246, "LAK": 285, "HSE06": 2242}, "run_times": ["r²SCAN ground state, with core levels and field gradients, in VASP, 2 runs (155 to 156 atoms): 395 to 470 s each on 16 vCPUs (AMD EPYC, Intel Xeon).", "single points with a core hole in r²SCAN, then LAK, then HSE06, in VASP, 2 runs (155 atoms): 2,540 to 3,409 s each on 16 vCPUs (AMD EPYC).", "LAK ground state, with core levels and field gradients, in VASP (155 atoms): 516 s on 16 vCPUs (AMD EPYC).", "HSE06 ground state, with core levels and field gradients, in VASP (155 atoms): 3,133 s on 16 vCPUs (AMD EPYC)."]}